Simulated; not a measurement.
{"formula": "CsK2BS3", "space_group": "Pmmn", "property": "Bader charges", "method": {"name": "r²SCAN+rVV10, with Bader's analysis of the density", "program": "our DFT code", "known_error": "In our tests on over 100 crystals, our DFT code's and VASP's mean charges of an element differed by 0.01 e in the median, and by about 0.3 e at most, in perchlorates, where our DFT code's match a calculation with all the electrons."}, "notes": ["A Bader charge is not an oxidation state: in a salt it's usually smaller, and in an alloy it also counts how the atoms share the space.", "Our own script averages the atoms' charges, and gives any maximum of the density on a bond between two like atoms of a non-metal or metalloid to those atoms.", "The remaining notes are on the crystal's structure and ground state.", "The gap in r²SCAN+rVV10 is typically 20 to 30% too narrow, by our tests."], "values": {"mean_charges_e": {"Cs": 0.82, "K": 0.8, "B": 1.74, "S": -1.39}, "mean_basin_volumes_Å3": {"Cs": 44.2, "K": 21.7, "B": 4.8, "S": 39.7}}, "structure": {"origin_choice": 2, "cell": {"a": 7.397, "b": 7.825, "c": 7.376}, "sites": [["Cs", "2a", 0.25, 0.25, 0.0694], ["K", "4e", 0.25, 0.5273, 0.6141], ["B", "2b", 0.25, 0.75, 0.2014], ["S", "2b", 0.25, 0.75, 0.9552], ["S", "4f", 0.536, 0.25, 0.6723]], "relaxed_in": "r²SCAN+rVV10", "starting_structure": "a calculated one, made by putting other elements into a structure from the Materials Project or the Crystallography Open Database and relaxing it with the learned potential PET-OMat"}, "ground_state": {"method": "r²SCAN+rVV10", "program": "our DFT code", "energy_above_hull_meV_per_atom": 43, "magnetic_order": "none"}, "run_times": {"this_property": ["Our DFT code, r²SCAN+rVV10 single point with Bader charges (14 atoms, 96 k-points): 46 s on 4 vCPUs (Intel Xeon)."]}}